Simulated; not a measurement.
{"material": "Ge₀.₉₆₈₇₅Sn₀.₀₃₁₂₅/Al₀.₃₇₅Ga₀.₆₂₅P₀.₅Sb₀.₅ on GaAs(110)", "family": "junctions between semiconductors of different families", "design": {"substrate": "GaAs", "face": "110", "first": "Ge0.96875Sn0.03125", "second": "Al0.375Ga0.625P0.5Sb0.5"}, "junction": "Ge₀.₉₆₈₇₅Sn₀.₀₃₁₂₅/Al₀.₃₇₅Ga₀.₆₂₅P₀.₅Sb₀.₅ on GaAs(110)", "substrate": "GaAs", "face": "110", "method": "VASP. Each layer is strained to the substrate's lattice and relaxed in r²SCAN+rVV10. Its band edges are HSE06's, plus the shift that spin–orbit coupling gives the valence edge in r²SCAN. A superlattice of the two, relaxed in r²SCAN, lines them up. An alloy's conduction edge is the centre of its lowest unfolded valley. Its valence edge comes from the centre of its cell's three top levels, split again by the standard three-band formula, with its parents' calculated splitting under this strain and the cell's own strength of spin–orbit coupling.", "check_against_measurements": {"summary": "Against 14 measured junctions between families, the barrier for holes missed by 0.38 eV on average and by up to 0.75. Ten have germanium or its tin alloy as one side, six of them from one laboratory, and all ten steps came out too large in size. Only two join a III–V to a II–VI, and both came out about 0.2 eV too small. The other two, with silicon and copper chloride, came out 0.6 eV too small, and silicon-rich layers were left out of these rules after that was seen. Ten were measured on (001), where the offset depends on the interface's make-up, and all were calculated on (110). Barriers for electrons missed by 0.34 on average, their changes were no better than predicting none, and the gaps weren't scored.", "properties": {"barrier for holes": {"bar": "missed, with values 0.38 eV off on average against a bar of 0.34, though its error in a change is 0.17 where predicting no change has 0.49", "least_change_taken_as_resolved": "0.65 eV"}}, "failed": {"barrier for electrons": "an error in a change of 0.34 eV, against a bar of 0.17 and 0.33 for predicting no change"}}, "limits": "The atoms are at rest and the interfaces abrupt. Each layer is taken as coherent and uniform, whether or not it could be grown so. This method's gaps are mostly too small, by up to about 0.3 eV in cubic III–V compounds, 0.5 in cubic II–VI ones and 0.9 in ZnO, so it can close a narrow gap that is really open. Real interfaces between families mix and dope each other, which is left out. Against the centre of the top levels in cells of 256 atoms, in r²SCAN without spin–orbit coupling, an alloy's valence edge was mostly within 0.04 eV, but up to 0.12 too low in alloys of very unlike anions, whose highest, partly localised level lay up to 0.18 above it. The small cell also mixes the valleys, so the conduction edge can lie 0.3 eV above the cell's lowest level, and is then uncertain by about 0.1.", "definition": "A barrier is the step in energy that a carrier meets in passing from the first layer into the second, as the mean of the superlattice's two interfaces. For electrons it is the second layer's conduction edge less the first's, and for holes the first layer's valence edge less the second's.", "barriers_eV": {"HSE06": {"electrons": 0.029, "holes": 0.48}, "HSE06 with spin–orbit coupling": {"electrons": 0.029, "holes": 0.475}}, "alignment_as_calculated": "of type I, with both carriers in the first layer, though its smaller barrier is near enough to zero for the method's error to change the type", "first_layer": {"material": "Ge0.96875Sn0.03125", "cell": "one special quasirandom structure of 32 atoms", "unstrained_a_by_Vegards_law_A": 5.678, "mean_strain_in_plane_percent": -0.48, "strain_along_growth_axis_percent": 0.33, "mean_tensile_stress_in_plane_GPa": -0.9, "mean_bond_lengths_A": {"Ge–Ge": 2.446, "Ge–Sn": 2.568}, "band_gap_eV": {"HSE06": 0.676, "HSE06 with spin–orbit coupling": 0.579}, "HSE06_valleys_above_conduction_edge_eV": {"L": [0.09, 0.09, 0.0, 0.0], "Γ": [0.05], "Δ": [0.32, 0.32, 0.27], "X": [0.48, 0.48, 0.4]}, "splitting_of_top_two_valence_bands_from_its_parents_under_this_strain_eV": 0.04, "small_cells_own_highest_level_above_the_valence_edge_eV": 0.0, "structure_before_relaxing": {"cell_A": [[7.992, 0.0, 0.0], [0.0, 11.302, 0.0], [0.0, 0.0, 8.053]], "symbols": ["Ge", "Ge", "Ge", "Ge", "Ge", "Ge", "Ge", "Ge", "Ge", "Ge", "Ge", "Ge", "Ge", "Ge", "Ge", "Ge", "Ge", "Ge", "Ge", "Ge", "Ge", "Ge", "Ge", "Ge", "Ge", "Ge", "Ge", "Ge", "Ge", "Sn", "Ge", "Ge"], "positions_A": [[0.0, 0.0, 1.007], [0.0, 1.413, 3.02], [1.998, 2.826, 3.02], [1.998, 4.238, 1.007], [0.0, 0.0, 5.033], [0.0, 1.413, 7.046], [1.998, 2.826, 7.046], [1.998, 4.238, 5.033], [0.0, 5.651, 1.007], [0.0, 7.064, 3.02], [1.998, 8.476, 3.02], [1.998, 9.889, 1.007], [0.0, 5.651, 5.033], [0.0, 7.064, 7.046], [1.998, 8.476, 7.046], [1.998, 9.889, 5.033], [3.996, 0.0, 1.007], [3.996, 1.413, 3.02], [5.994, 2.826, 3.02], [5.994, 4.238, 1.007], [3.996, 0.0, 5.033], [3.996, 1.413, 7.046], [5.994, 2.826, 7.046], [5.994, 4.238, 5.033], [3.996, 5.651, 1.007], [3.996, 7.064, 3.02], [5.994, 8.476, 3.02], [5.994, 9.889, 1.007], [3.996, 5.651, 5.033], [3.996, 7.064, 7.046], [5.994, 8.476, 7.046], [5.994, 9.889, 5.033]]}, "structure_after_relaxing": {"cell_A": [[7.992, 0.0, 0.0], [0.0, 11.302, 0.0], [0.0, 0.0, 8.057]], "symbols": ["Ge", "Ge", "Ge", "Ge", "Ge", "Ge", "Ge", "Ge", "Ge", "Ge", "Ge", "Ge", "Ge", "Ge", "Ge", "Ge", "Ge", "Ge", "Ge", "Ge", "Ge", "Ge", "Ge", "Ge", "Ge", "Ge", "Ge", "Ge", "Ge", "Sn", "Ge", "Ge"], "positions_A": [[-0.0, 0.027, 1.023], [0.0, 1.409, 3.021], [1.981, 2.805, 3.021], [1.982, 4.212, 1.023], [0.0, 0.026, 5.019], [0.0, 1.411, 7.049], [1.998, 2.828, 7.049], [1.982, 4.212, 5.019], [0.0, 5.657, 1.008], [-0.0, 7.061, 3.021], [1.997, 8.477, 3.021], [1.982, 9.91, 1.022], [-0.0, 5.657, 5.035], [-0.0, 7.07, 7.049], [1.914, 8.557, 7.049], [1.982, 9.91, 5.02], [3.996, 0.004, 1.007], [3.996, 1.409, 3.021], [6.011, 2.805, 3.021], [6.01, 4.212, 1.023], [3.996, 0.004, 5.035], [3.996, 1.41, 7.049], [5.994, 2.828, 7.049], [6.01, 4.212, 5.019], [3.996, 5.577, 1.093], [3.996, 7.053, 3.021], [5.995, 8.477, 3.021], [6.01, 9.91, 1.022], [3.996, 5.577, 4.949], [3.996, 7.058, 7.049], [6.078, 8.557, 7.049], [6.01, 9.91, 5.02]]}}, "second_layer": {"material": "Al0.375Ga0.625P0.5Sb0.5", "cell": "one special quasirandom structure of 32 atoms", "unstrained_a_by_Vegards_law_A": 5.788, "mean_strain_in_plane_percent": -2.37, "strain_along_growth_axis_percent": 1.39, "mean_tensile_stress_in_plane_GPa": -3.4, "mean_bond_lengths_A": {"Al–P": 2.375, "Al–Sb": 2.601, "Ga–P": 2.371, "Ga–Sb": 2.595}, "band_gap_eV": {"HSE06": 1.185, "HSE06 with spin–orbit coupling": 1.083}, "HSE06_valleys_above_conduction_edge_eV": {"X": [0.42, 0.4, 0.0], "Δ": [0.41, 0.41, 0.05], "L": [0.79, 0.81, 0.35, 0.35], "Γ": [0.73]}, "splitting_of_top_two_valence_bands_from_its_parents_under_this_strain_eV": 0.158, "small_cells_own_highest_level_above_the_valence_edge_eV": 0.096, "structure_before_relaxing": {"cell_A": [[7.992, 0.0, 0.0], [0.0, 11.302, 0.0], [0.0, 0.0, 8.304]], "symbols": ["Al", "P", "Al", "Sb", "Ga", "P", "Al", "Sb", "Ga", "Sb", "Ga", "Sb", "Ga", "P", "Ga", "P", "Ga", "Sb", "Ga", "Sb", "Al", "P", "Al", "P", "Al", "Sb", "Ga", "P", "Ga", "Sb", "Ga", "P"], "positions_A": [[0.0, 0.0, 1.038], [0.0, 1.413, 3.114], [1.998, 2.826, 3.114], [1.998, 4.238, 1.038], [0.0, 0.0, 5.19], [0.0, 1.413, 7.266], [1.998, 2.826, 7.266], [1.998, 4.238, 5.19], [0.0, 5.651, 1.038], [0.0, 7.064, 3.114], [1.998, 8.476, 3.114], [1.998, 9.889, 1.038], [0.0, 5.651, 5.19], [0.0, 7.064, 7.266], [1.998, 8.476, 7.266], [1.998, 9.889, 5.19], [3.996, 0.0, 1.038], [3.996, 1.413, 3.114], [5.994, 2.826, 3.114], [5.994, 4.238, 1.038], [3.996, 0.0, 5.19], [3.996, 1.413, 7.266], [5.994, 2.826, 7.266], [5.994, 4.238, 5.19], [3.996, 5.651, 1.038], [3.996, 7.064, 3.114], [5.994, 8.476, 3.114], [5.994, 9.889, 1.038], [3.996, 5.651, 5.19], [3.996, 7.064, 7.266], [5.994, 8.476, 7.266], [5.994, 9.889, 5.19]]}, "structure_after_relaxing": {"cell_A": [[7.992, 0.0, 0.0], [0.0, 11.302, 0.0], [0.0, 0.0, 8.299]], "symbols": ["Al", "P", "Al", "Sb", "Ga", "P", "Al", "Sb", "Ga", "Sb", "Ga", "Sb", "Ga", "P", "Ga", "P", "Ga", "Sb", "Ga", "Sb", "Al", "P", "Al", "P", "Al", "Sb", "Ga", "P", "Ga", "Sb", "Ga", "P"], "positions_A": [[-0.141, 0.152, 1.032], [-0.08, 1.295, 3.164], [1.793, 2.68, 3.11], [1.924, 4.145, 0.973], [-0.023, 0.004, 5.202], [-0.042, 1.31, 7.217], [1.999, 2.517, 7.24], [1.965, 4.165, 5.229], [-0.015, 5.841, 0.851], [-0.038, 7.115, 3.143], [1.994, 8.657, 3.312], [1.977, 9.927, 1.013], [-0.145, 5.679, 5.342], [-0.066, 7.146, 7.195], [1.836, 8.502, 7.101], [1.948, 9.972, 5.256], [4.165, 0.008, 0.87], [4.029, 1.33, 3.132], [6.146, 2.838, 3.282], [6.045, 4.145, 1.012], [4.01, -0.127, 5.332], [4.056, 1.317, 7.201], [6.015, 2.678, 7.114], [6.07, 4.141, 5.25], [3.984, 5.679, 1.057], [4.053, 7.14, 3.19], [6.018, 8.796, 3.106], [6.059, 9.953, 0.983], [4.18, 5.507, 5.195], [4.027, 7.121, 7.207], [6.123, 8.647, 7.246], [6.036, 9.949, 5.225]]}}, "superlattice_before_relaxing": {"cell_A": [[7.992, 0.0, 0.0], [0.0, 11.302, 0.0], [0.0, 0.0, 32.711]], "symbols": ["Ge", "Ge", "Ge", "Ge", "Ge", "Ge", "Ge", "Ge", "Ge", "Ge", "Ge", "Ge", "Ge", "Ge", "Ge", "Ge", "Ge", "Ge", "Ge", "Ge", "Ge", "Ge", "Ge", "Ge", "Ge", "Ge", "Ge", "Ge", "Ge", "Sn", "Ge", "Ge", "Ge", "Ge", "Ge", "Ge", "Ge", "Ge", "Ge", "Ge", "Ge", "Ge", "Ge", "Ge", "Ge", "Ge", "Ge", "Ge", "Ge", "Ge", "Ge", "Ge", "Ge", "Ge", "Ge", "Ge", "Ge", "Ge", "Ge", "Ge", "Ge", "Sn", "Ge", "Ge", "Al", "P", "Al", "Sb", "Ga", "P", "Al", "Sb", "Ga", "Sb", "Ga", "Sb", "Ga", "P", "Ga", "P", "Ga", "Sb", "Ga", "Sb", "Al", "P", "Al", "P", "Al", "Sb", "Ga", "P", "Ga", "Sb", "Ga", "P", "Al", "P", "Al", "Sb", "Ga", "P", "Al", "Sb", "Ga", "Sb", "Ga", "Sb", "Ga", "P", "Ga", "P", "Ga", "Sb", "Ga", "Sb", "Al", "P", "Al", "P", "Al", "Sb", "Ga", "P", "Ga", "Sb", "Ga", "P"], "positions_A": [[-0.0, 0.027, 1.023], [-0.0, 1.409, 3.021], [1.981, 2.805, 3.021], [1.982, 4.212, 1.023], [-0.0, 0.026, 5.019], [-0.0, 1.411, 7.049], [1.998, 2.828, 7.049], [1.982, 4.212, 5.019], [-0.0, 5.657, 1.008], [-0.0, 7.061, 3.021], [1.997, 8.477, 3.021], [1.982, 9.91, 1.022], [-0.0, 5.657, 5.035], [-0.0, 7.07, 7.049], [1.914, 8.557, 7.049], [1.982, 9.91, 5.02], [3.996, 0.004, 1.007], [3.996, 1.409, 3.021], [6.011, 2.805, 3.021], [6.01, 4.212, 1.023], [3.996, 0.004, 5.035], [3.996, 1.41, 7.049], [5.994, 2.828, 7.049], [6.01, 4.212, 5.019], [3.996, 5.577, 1.093], [3.996, 7.053, 3.021], [5.995, 8.477, 3.021], [6.01, 9.91, 1.022], [3.996, 5.577, 4.949], [3.996, 7.058, 7.049], [6.078, 8.557, 7.049], [6.01, 9.91, 5.02], [-0.0, 0.027, 9.08], [-0.0, 1.409, 11.078], [1.981, 2.805, 11.078], [1.982, 4.212, 9.08], [-0.0, 0.026, 13.076], [-0.0, 1.411, 15.106], [1.998, 2.828, 15.106], [1.982, 4.212, 13.076], [-0.0, 5.657, 9.064], [-0.0, 7.061, 11.078], [1.997, 8.477, 11.078], [1.982, 9.91, 9.079], [-0.0, 5.657, 13.091], [-0.0, 7.07, 15.106], [1.914, 8.557, 15.106], [1.982, 9.91, 13.077], [3.996, 0.004, 9.064], [3.996, 1.409, 11.078], [6.011, 2.805, 11.078], [6.01, 4.212, 9.08], [3.996, 0.004, 13.092], [3.996, 1.41, 15.106], [5.994, 2.828, 15.106], [6.01, 4.212, 13.076], [3.996, 5.577, 9.15], [3.996, 7.053, 11.078], [5.995, 8.477, 11.078], [6.01, 9.91, 9.079], [3.996, 5.577, 13.006], [3.996, 7.058, 15.106], [6.078, 8.557, 15.106], [6.01, 9.91, 13.077], [7.85, 0.152, 17.145], [7.912, 1.295, 19.277], [1.793, 2.68, 19.224], [1.924, 4.145, 17.087], [7.969, 0.004, 21.315], [7.949, 1.31, 23.33], [1.999, 2.517, 23.353], [1.965, 4.165, 21.342], [7.977, 5.841, 16.965], [7.953, 7.115, 19.256], [1.994, 8.657, 19.425], [1.977, 9.927, 17.126], [7.846, 5.679, 21.455], [7.925, 7.146, 23.308], [1.836, 8.502, 23.214], [1.948, 9.972, 21.369], [4.165, 0.008, 16.983], [4.029, 1.33, 19.245], [6.146, 2.838, 19.395], [6.045, 4.145, 17.125], [4.01, 11.175, 21.445], [4.056, 1.317, 23.314], [6.015, 2.678, 23.227], [6.07, 4.141, 21.363], [3.984, 5.679, 17.17], [4.053, 7.14, 19.303], [6.018, 8.796, 19.219], [6.059, 9.953, 17.096], [4.18, 5.507, 21.308], [4.027, 7.121, 23.32], [6.123, 8.647, 23.359], [6.036, 9.949, 21.338], [7.85, 0.152, 25.444], [7.912, 1.295, 27.576], [1.793, 2.68, 27.522], [1.924, 4.145, 25.386], [7.969, 0.004, 29.614], [7.949, 1.31, 31.629], [1.999, 2.517, 31.652], [1.965, 4.165, 29.641], [7.977, 5.841, 25.264], [7.953, 7.115, 27.555], [1.994, 8.657, 27.724], [1.977, 9.927, 25.425], [7.846, 5.679, 29.754], [7.925, 7.146, 31.607], [1.836, 8.502, 31.513], [1.948, 9.972, 29.668], [4.165, 0.008, 25.282], [4.029, 1.33, 27.544], [6.146, 2.838, 27.694], [6.045, 4.145, 25.424], [4.01, 11.175, 29.744], [4.056, 1.317, 31.613], [6.015, 2.678, 31.526], [6.07, 4.141, 29.662], [3.984, 5.679, 25.469], [4.053, 7.14, 27.602], [6.018, 8.796, 27.518], [6.059, 9.953, 25.395], [4.18, 5.507, 29.607], [4.027, 7.121, 31.619], [6.123, 8.647, 31.658], [6.036, 9.949, 29.637]]}, "superlattice_after_relaxing": {"cell_A": [[7.992, 0.0, 0.0], [0.0, 11.302, 0.0], [0.0, 0.0, 32.711]], "symbols": ["Ge", "Ge", "Ge", "Ge", "Ge", "Ge", "Ge", "Ge", "Ge", "Ge", "Ge", "Ge", "Ge", "Ge", "Ge", "Ge", "Ge", "Ge", "Ge", "Ge", "Ge", "Ge", "Ge", "Ge", "Ge", "Ge", "Ge", "Ge", "Ge", "Sn", "Ge", "Ge", "Ge", "Ge", "Ge", "Ge", "Ge", "Ge", "Ge", "Ge", "Ge", "Ge", "Ge", "Ge", "Ge", "Ge", "Ge", "Ge", "Ge", "Ge", "Ge", "Ge", "Ge", "Ge", "Ge", "Ge", "Ge", "Ge", "Ge", "Ge", "Ge", "Sn", "Ge", "Ge", "Al", "P", "Al", "Sb", "Ga", "P", "Al", "Sb", "Ga", "Sb", "Ga", "Sb", "Ga", "P", "Ga", "P", "Ga", "Sb", "Ga", "Sb", "Al", "P", "Al", "P", "Al", "Sb", "Ga", "P", "Ga", "Sb", "Ga", "P", "Al", "P", "Al", "Sb", "Ga", "P", "Al", "Sb", "Ga", "Sb", "Ga", "Sb", "Ga", "P", "Ga", "P", "Ga", "Sb", "Ga", "Sb", "Al", "P", "Al", "P", "Al", "Sb", "Ga", "P", "Ga", "Sb", "Ga", "P"], "positions_A": [[-0.005, 0.039, 0.971], [0.004, 1.499, 2.937], [1.977, 2.911, 2.992], [1.98, 4.22, 0.942], [-0.001, 0.1, 4.935], [-0.001, 1.481, 6.978], [1.999, 2.896, 7.003], [1.982, 4.287, 4.992], [-0.006, 5.691, 0.945], [0.005, 7.135, 2.94], [1.996, 8.561, 2.955], [1.976, 9.909, 0.904], [0.0, 5.731, 4.961], [-0.002, 7.152, 6.974], [1.914, 8.637, 6.986], [1.982, 9.986, 4.955], [4.003, 0.006, 0.977], [3.991, 1.499, 2.946], [6.012, 2.899, 2.949], [6.004, 4.23, 0.902], [3.997, 0.08, 4.954], [4.0, 1.481, 6.974], [5.996, 2.902, 6.984], [6.011, 4.284, 4.958], [3.992, 5.602, 1.063], [3.99, 7.127, 2.955], [5.996, 8.544, 2.959], [6.016, 9.917, 0.922], [3.996, 5.652, 4.887], [3.999, 7.139, 6.987], [6.079, 8.643, 7.006], [6.01, 9.981, 4.961], [0.002, 0.11, 9.023], [0.005, 1.493, 11.03], [1.982, 2.904, 11.021], [1.981, 4.29, 9.017], [-0.003, 0.091, 13.022], [-0.022, 1.396, 15.095], [1.991, 2.765, 14.918], [1.988, 4.313, 13.02], [0.001, 5.736, 8.986], [0.007, 7.132, 11.004], [1.998, 8.552, 11.009], [1.983, 9.991, 9.016], [-0.009, 5.754, 13.031], [-0.023, 7.166, 15.047], [1.921, 8.573, 14.973], [1.987, 9.996, 12.998], [3.998, 0.084, 8.993], [3.995, 1.5, 10.996], [6.013, 2.889, 11.009], [6.014, 4.289, 9.009], [4.003, 0.077, 12.989], [4.027, 1.417, 15.024], [6.01, 2.821, 14.921], [6.006, 4.32, 12.991], [3.998, 5.652, 9.086], [3.994, 7.128, 11.015], [5.999, 8.538, 11.051], [6.013, 9.989, 9.05], [4.005, 5.695, 12.97], [4.016, 7.108, 15.13], [6.07, 8.668, 15.128], [6.007, 9.992, 13.05], [7.843, 0.123, 17.245], [7.909, 1.202, 19.388], [1.797, 2.562, 19.254], [1.919, 4.099, 17.15], [7.969, -0.083, 21.415], [7.951, 1.246, 23.402], [1.999, 2.455, 23.391], [1.962, 4.088, 21.357], [7.988, 5.804, 17.036], [7.944, 7.042, 19.341], [1.994, 8.567, 19.498], [1.989, 9.922, 17.229], [7.846, 5.605, 21.528], [7.928, 7.065, 23.384], [1.838, 8.42, 23.286], [1.95, 9.889, 21.442], [4.16, 0.019, 17.018], [4.037, 1.24, 19.333], [6.146, 2.743, 19.465], [6.055, 4.119, 17.219], [4.008, 11.096, 21.53], [4.051, 1.25, 23.387], [6.012, 2.607, 23.293], [6.072, 4.064, 21.425], [3.98, 5.629, 17.234], [4.058, 7.062, 19.385], [6.011, 8.727, 19.29], [6.034, 9.927, 17.179], [4.181, 5.425, 21.382], [4.023, 7.033, 23.395], [6.117, 8.558, 23.416], [6.032, 9.871, 21.412], [7.851, 0.072, 25.498], [7.909, 1.214, 27.622], [1.791, 2.587, 27.563], [1.923, 4.071, 25.436], [7.976, -0.047, 29.673], [7.976, 1.316, 31.671], [2.003, 2.582, 31.804], [1.959, 4.073, 29.673], [7.976, 5.767, 25.34], [7.946, 7.054, 27.626], [1.992, 8.59, 27.791], [1.975, 9.85, 25.488], [7.859, 5.596, 29.81], [7.952, 7.037, 31.683], [1.837, 8.484, 31.633], [1.946, 9.901, 29.735], [4.159, -0.065, 25.349], [4.03, 1.253, 27.617], [6.147, 2.757, 27.748], [6.042, 4.074, 25.487], [4.002, 11.117, 29.83], [4.023, 1.3, 31.705], [6.003, 2.692, 31.671], [6.079, 4.049, 29.717], [3.98, 5.604, 25.548], [4.058, 7.08, 27.67], [6.017, 8.746, 27.548], [6.055, 9.882, 25.43], [4.177, 5.395, 29.637], [4.008, 7.036, 31.618], [6.126, 8.536, 31.625], [6.037, 9.887, 29.655]]}, "run_times": ["r²SCAN+rVV10 relaxation of a strained layer in VASP, 2 runs (32 atoms): 1,632 to 2,249 s each on 16 vCPUs (AMD EPYC).", "r²SCAN and HSE06 levels of a strained layer in VASP, 2 runs (32 atoms): 1,697 to 3,306 s each on 16 vCPUs (AMD EPYC).", "r²SCAN levels of a strained layer, without and with spin–orbit coupling, in VASP, 2 runs (32 atoms): 605 to 1,308 s each on 16 vCPUs (AMD EPYC, Intel Xeon).", "r²SCAN relaxation of the superlattice in VASP (128 atoms): 2,411 s on 60 vCPUs (AMD EPYC)."]}